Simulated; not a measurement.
{"property": "how strain changes a hop's barrier", "host": "diamond", "formula": "C", "defect": "S on a site of C paired with a vacancy of C", "symbol": "S_C–v_C", "method": "Plane-wave PAW DFT, in a supercell of 256 sites with one k-point away from Γ, Gaussian smearing of 0.01 eV and no symmetry, at 0 K and without vibrations, dispersion or spin–orbit coupling. The starts are the lowest form and the highest saddle of the lowest path for long-range travel that a search with elastic bands had found in r²SCAN, without strain and with an older build. That path keeps the vacancy within 3.0 Å of the guest. r²SCAN relaxed the atoms to 0.005 eV/Å without strain, and to 0.01 at each strain of the series. The saddle, to twice those forces, came from a minimum-mode search that tested its curvature and order once but not its ends, and was mostly followed by relaxations across that mode and our own Newton steps along it. HSE06 and PBEsol each moved the atoms again, without strain. Each method has its own lattice and elastic constants, and its cutoff's middle is 450 eV in r²SCAN, 390 eV in HSE06 and 390 eV in PBEsol. Each relaxed cell was searched for lower electronic states. A strained one starts from the unstrained structure and magnetic order, so another form may come lower under strain. Dipoles come from the stress less the perfect supercell's, averaged over the defect's own symmetry.", "known_error": "This kind missed its check against measurements. The main methods missed five measured migration volumes, all small, by 93% of their mean size on average. Only one was in a host with a gap, germanium, where r²SCAN has the right sign but over twice the size. No saddle's anisotropy was checked. A migration volume can depend on the supercell's size, mostly in oxides and Ge. In r²SCAN a larger supercell changed 13 of 77 migration volumes by over 10% and 0.5 Å³, with a median of 19% among those. Ten of them were among the 32 in oxides, and two among the five in Ge.", "definitions": "Strain and stress are positive in tension. The conventional cell's a lies along x and its b in the plane of x and y, and tensors are listed as xx, yy, zz, yz, xz and xy. The elastic dipole is minus the formation energy's slope in the strain, with the atoms' chemical potentials fixed. The relaxation volume is that energy's slope in the pressure, where 1 Å³ is 6.24 meV/GPa. It's the crystal's change of volume at a fixed number of sites. An atom's listed neighbours are only its nearest, and may leave out bonds that are over about a tenth longer. So these volumes and the series leave out the new site that a vacancy's atom may take elsewhere, which its formation volume and enthalpy would include. The barrier is the saddle's energy over the lowest form's, which needn't lie beside it, and leaves out the defect's formation. The migration dipole is the saddle's less the mean over the lowest form's orientations, and a positive migration volume means that pressure raises the barrier. Under biaxial strain the crystal is a film on the named plane with a free face, and under uniaxial stress a bar along the named direction with free sides, both by linear elasticity. Planes or directions that are alike in r²SCAN are listed apart where another method tells them apart. They may be alike only by chance. Otherwise that method's state has less symmetry, or a slight distortion was averaged away in r²SCAN, and then which of them is singled out is arbitrary. Slopes are for the printed orientation under each equivalent plane or direction. The series takes at each sign the one that lowers the energy most, as if the defect could turn, and does so for the form and the saddle separately, so it gives the easiest copy of this hop, which needn't be enough for long-range travel. The barrier's slopes hold only while a strain splits the lowest form's orientations by less than kT.", "notes": ["This charge needn't be the stable one at a given Fermi level.", "The series changes the barrier by more than the margin at which the search met another saddle on this path. No such rival was strained, so at the larger strains this needn't be the barrier to travel.", "In r²SCAN the search for lower electronic states lowered the saddle by 0.09 eV, and the values are for that lower state."], "host_crystal": {"space_group": "Fd-3m", "a_b_c_Å": {"r²SCAN": [3.56, 3.56, 3.56], "HSE06": [3.545, 3.545, 3.545], "PBEsol": [3.554, 3.554, 3.554]}, "volume_per_atom_Å3": {"r²SCAN": 5.64, "HSE06": 5.57, "PBEsol": 5.61}, "bulk_modulus_GPa": {"r²SCAN": 451, "HSE06": 471, "PBEsol": 451}, "elastic_constants_in_r²SCAN_GPa": {"C11": 1113, "C12": 120, "C44": 588}, "band_gap_eV": {"r²SCAN": 4.36, "HSE06": 5.33, "PBEsol": 4.03}, "gap_under_pressure_meV_per_GPa": {"r²SCAN": 5.1, "HSE06": 5.3, "PBEsol": 5.0}}, "lowest_form": {"charge": 0, "net_spin_μB": 0, "structure_in_r²SCAN": {"point_group_within_0.04_Å": "-3m", "in_words": "One S lies between the sites, with 6 C at 1.95 Å. A site of C, which in the perfect crystal has 4 neighbours at a mean 1.54 Å, is empty, with 3 C at 1.59 Å from its middle. A second has the same distances.", "nearest_atoms_Å": ["S 0.00 0.00 0.00", "C 0.56 -1.32 -1.32", "C 1.32 1.32 -0.56", "C -1.32 0.56 -1.32", "C 1.32 -0.56 1.32", "C -0.56 1.32 1.32", "C -1.32 -1.32 0.56"]}, "Bader_charges_and_volumes_in_r²SCAN": "S +0.68 e and 9.0 Å³", "elastic_dipole_eV": {"r²SCAN": [3.9, 3.9, 3.9, -16.0, -16.0, -16.0], "HSE06": [2.8, 2.8, 2.8, -16.3, -16.3, -16.3], "PBEsol": [3.5, 3.5, 3.5, -15.2, -15.2, -15.2]}, "relaxation_volume_Å3": {"r²SCAN": 1.4, "HSE06": 1.0, "PBEsol": 1.2}}, "saddle": {"charge": 0, "net_spin_μB": 0, "structure_in_r²SCAN": {"point_group_within_0.04_Å": "m", "in_words": "One S has 3 C at 1.65 to 1.74 Å, and lies 0.64 Å from a site of C, which in the perfect crystal has 4 neighbours at a mean 1.54 Å. A site of C, which in the perfect crystal has 4 neighbours at a mean 1.54 Å, is empty, with 4 C at 1.50 to 1.68 Å from its middle. The host's other largest moves are C by 0.45 Å. The largest moments, in μB, are 0.17 on C and -0.17 on C.", "nearest_atoms_Å": ["S -0.07 0.67 -0.67", "C 1.26 -0.02 0.02", "C 1.10 -1.48 1.48", "C -0.91 0.35 1.58", "C -0.91 -1.58 -0.35", "C -0.95 0.09 -2.06", "C -0.95 2.06 -0.09"]}, "Bader_charges_and_volumes_in_r²SCAN": "S +0.49 e and 9.5 Å³", "elastic_dipole_eV": {"r²SCAN": [44.9, 5.2, 5.2, 23.7, 7.8, -7.8], "HSE06": [41.5, 6.0, 2.8, 24.5, 8.1, -7.6], "PBEsol": [40.8, 3.7, 7.6, 21.0, 7.1, -7.9]}, "relaxation_volume_Å3": {"r²SCAN": 6.5, "HSE06": 5.7, "PBEsol": 6.2}}, "hop": {"largest_moves_between_its_ends": "S by (-0.4, -0.8, 0.8) Å", "barrier_eV": {"r²SCAN": 7.89, "HSE06": 8.25, "PBEsol": 7.64}, "migration_dipole_eV": {"r²SCAN": [41.0, 1.3, 1.3, 23.7, 7.8, -7.8], "HSE06": [38.7, 3.2, 0.0, 24.5, 8.1, -7.6], "PBEsol": [37.3, 0.2, 4.1, 21.0, 7.1, -7.9]}, "migration_volume_Å3": {"r²SCAN": 5.2, "HSE06": 4.7, "PBEsol": 4.9}, "slopes_of_the_barrier": {"meV_per_%_of_biaxial_strain": {"(0 0 1)": {"r²SCAN": -420, "HSE06": -418, "PBEsol": -364}, "(0 1 0)": {"r²SCAN": -420, "HSE06": -379, "PBEsol": -414}, "(1 0 0)": {"r²SCAN": 62, "HSE06": 62, "PBEsol": 54}}, "meV_per_%_of_strain_under_uniaxial_stress": {"[1 1 0]": {"r²SCAN": -129, "HSE06": -130, "PBEsol": -100}, "[1 -1 0], [1 0 1]": {"r²SCAN": -286, "HSE06": -277, "PBEsol": -268}, "[1 0 -1]": {"r²SCAN": -129, "HSE06": -106, "PBEsol": -133}, "[0 1 1]": {"r²SCAN": -210, "HSE06": -217, "PBEsol": -186}, "[0 1 -1]": {"r²SCAN": 271, "HSE06": 278, "PBEsol": 240}}}, "classical_rates_with_an_assumed_prefactor_of_1e13_per_s": {"at_400_°C": {"log10_of_hops_per_s": {"r²SCAN": -46.1, "HSE06": -48.8, "PBEsol": -44.2}, "factor_at_1_GPa_of_pressure": {"r²SCAN": 0.57, "HSE06": 0.6, "PBEsol": 0.59}, "range_of_the_methods_in_decades": 4.6}, "at_1000_°C": {"log10_of_hops_per_s": {"r²SCAN": -18.2, "HSE06": -19.7, "PBEsol": -17.3}, "factor_at_1_GPa_of_pressure": {"r²SCAN": 0.75, "HSE06": 0.76, "PBEsol": 0.76}, "range_of_the_methods_in_decades": 2.4}}}, "agreement_of_the_methods": "Each of the defect's volumes and slopes has 3 methods. Of the 11 that aren't close to zero, they agree on every sign, and their range is a median 13% of the largest size.", "series_in_r²SCAN": {"hydrostatic_pressure": {"volume_change_%": [-1.5, 0.0, 1.5], "pressure_GPa": [6.97, 0.0, -6.56], "lowest_form": {"change_in_formation_energy_meV": [55, 0, -62], "mean_distance_from_S_to_its_6_nearest_C_Å": [1.934, 1.948, 1.961], "mean_distance_from_an_empty_site_of_C_to_its_neighbours_less_any_that_has_left_its_site_Å": [1.582, 1.594, 1.607]}, "saddle": {"change_in_formation_energy_meV": [272, 0, -281], "mean_distance_from_S_to_its_3_nearest_C_Å": [1.705, 1.714, 1.722], "mean_distance_from_an_empty_site_of_C_to_its_neighbours_Å": [1.582, 1.602, 1.621]}, "barrier_eV": [8.11, 7.893, 7.673]}, "biaxial_strain_on_(0 0 1)_unless_another_is_named": {"strain_%": [-2.0, -1.0, 0.0, 1.0, 2.0], "stress_GPa": [-26.07, -12.54, 0.0, 11.62, 22.38], "volume_change_per_unit_strain": 1.78, "lowest_form": {"change_in_formation_energy_meV": [98, 59, 0, -79, -177], "mean_distance_from_S_to_its_6_nearest_C_Å": [1.917, 1.932, 1.948, 1.964, 1.98], "mean_distance_from_an_empty_site_of_C_to_its_neighbours_less_any_that_has_left_its_site_Å": [1.567, 1.58, 1.594, 1.609, 1.624]}, "saddle": {"plane": ["(1 0 0)", "(1 0 0)", null, "(0 0 1)", "(0 0 1)"], "change_in_formation_energy_meV": [-37, -5, 0, -514, -1073], "mean_distance_from_S_to_its_3_nearest_C_Å": [1.692, 1.701, 1.714, 1.724, 1.736], "mean_distance_from_an_empty_site_of_C_to_its_neighbours_Å": [1.567, 1.584, 1.602, 1.624, 1.646]}, "barrier_eV": [7.757, 7.828, 7.893, 7.458, 6.997]}, "uniaxial_stress_along_[1 1 0]_unless_another_is_named": {"strain_%": [-1.0, 0.0, 1.0], "stress_GPa": [-12.3, 0.0, 11.54], "volume_change_per_unit_strain": 0.88, "lowest_form": {"direction": ["[1 1 0]", null, "[1 -1 0]"], "change_in_formation_energy_meV": [-137, 0, -197], "mean_distance_from_S_to_its_6_nearest_C_Å": [1.94, 1.948, 1.956], "mean_distance_from_an_empty_site_of_C_to_its_neighbours_less_any_that_has_left_its_site_Å": [1.59, 1.594, 1.604]}, "saddle": {"direction": ["[0 1 -1]", null, "[1 -1 0]"], "change_in_formation_energy_meV": [-236, 0, -330], "mean_distance_from_S_to_its_3_nearest_C_Å": [1.708, 1.714, 1.722], "mean_distance_from_an_empty_site_of_C_to_its_neighbours_Å": [1.592, 1.602, 1.613]}, "barrier_eV": [7.793, 7.893, 7.76]}}, "run_times": ["r²SCAN relaxation and search for lower states of the perfect supercell, in the DFT code (256 atoms): 114 s on 8 vCPUs (AMD EPYC).", "r²SCAN relaxation and search for lower states, in the DFT code (255 atoms): 172 s on 8 vCPUs (AMD EPYC).", "r²SCAN relaxations and searches for lower states under strain of the perfect supercell, in the DFT code, 6 runs (256 atoms): 117 to 235 s each on 8 vCPUs (AMD EPYC).", "r²SCAN relaxations and searches for lower states under strain, in the DFT code (255 atoms): 1,675 s on 8 vCPUs (AMD EPYC).", "r²SCAN saddle search and search for lower states, in the DFT code (255 atoms): 3,996 s on 8 vCPUs (Intel Xeon).", "r²SCAN saddle searches and searches for lower states under strain, in the DFT code (255 atoms): 8,563 s on 8 vCPUs (AMD EPYC).", "HSE06 relaxation and search for lower states of the perfect supercell, in the DFT code (256 atoms): 571 s on 8 vCPUs (AMD EPYC).", "HSE06 relaxation and search for lower states, in the DFT code (255 atoms): 20 s on one H100.", "HSE06 saddle search and search for lower states, in the DFT code (255 atoms): 423 s on one H100.", "PBEsol relaxation and search for lower states of the perfect supercell, in the DFT code (256 atoms): 39 s on 8 vCPUs (AMD EPYC).", "PBEsol relaxation and search for lower states, in the DFT code (255 atoms): 55 s on 8 vCPUs (AMD EPYC).", "PBEsol saddle search and search for lower states, in the DFT code (255 atoms): 3,968 s on 8 vCPUs (Intel Xeon)."]}